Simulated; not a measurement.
{"formula": "LaCeAsO2", "space_group": "I4mm", "property": "electric field gradients and quadrupole couplings", "method": {"name": "r²SCAN", "program": "dft", "known_error": "In our tests on 74 crystals, 83 quadrupole couplings of various elements lay typically 10% from the measured ones, and within 25% four times in five, though small ones can be far off."}, "notes": ["The gradients are for atoms at rest. Vzz is the tensor's principal value of largest size. A coupling is the size of eQVzz/h, for the isotope's tabulated quadrupole moment Q (Stone, IAEA, INDC(NDS)-0833, 2021).", "Spin–orbit coupling is left out, which can move the gradients at and beside Ce. In our tests it moved some heavy elements' by next to nothing, and Bi's in Bi₂Se₃ by over half."], "caution": "The crystal's structure or ground state is in some doubt; see the notes after the results.", "structure": {"cell": {"a": 3.912, "c": 12.587}, "sites": [["La", "2a", 0, 0, 0], ["Ce", "2a", 0, 0, 0.2974], ["As", "2a", 0, 0, 0.6544], ["O", "4b", 0, 0.5, 0.3907]], "relaxed_in": "r²SCAN", "starting_structure": "a calculated one from the Alexandria database"}, "values": {"sites": {"La": {"Vzz_1e21_V_per_m2": 2.46, "asymmetry": 0.0, "isotope": "139La", "quadrupole_coupling_size_MHz": 12.2, "highest_NQR_line_MHz": 2.62}, "Ce": {"Vzz_1e21_V_per_m2": null}, "As": {"Vzz_1e21_V_per_m2": -5.28, "asymmetry": 0.0, "Vzz_axis": "along c", "isotope": "75As", "quadrupole_coupling_size_MHz": 39.7, "highest_NQR_line_MHz": 19.9}, "O": {"Vzz_1e21_V_per_m2": -1.05, "asymmetry": 0.56, "isotope": "17O", "quadrupole_coupling_size_MHz": 0.652, "highest_NQR_line_MHz": 0.185}}}, "ground_state": {"method": "r²SCAN", "program": "dft", "energy_above_hull_meV_per_atom": 25, "magnetic_order": "none"}, "notes_on_the_results": {"notes": ["In 10²¹ V/m², Vzz comes out as +11.7 (asymmetry 0.00) at Ce. That isn't given as a value, since the f shell may be partly filled, and this calculation can't be relied on for which of its orbitals are filled.", "By Löwdin's projections, As's p orbital along the axis of Vzz holds 1.36 electrons, and the two across it 1.29 each on average. These counts move charge from anions to cations, so they compare only between sites with like neighbours, and to about 0.03 electron. In our tests an imbalance of under 0.2 electron followed the gradient poorly.", "The remaining notes are on the crystal's structure and ground state.", "One compound that might be among its lowest competing phases, Ce₁₆O₂₇ (from the Materials Project, space group P1, with 86 atoms in its primitive cell), went uncalculated, so the energy above the hull may be too low.", "In r²SCAN, a gap as narrow as this crystal's is often half the real one, or less."]}, "run_times": {"this_property": ["r²SCAN single point with electric field gradients (5 atoms, 400 k-points): 28 s on 4 vCPUs (Intel Xeon).", "r²SCAN single point (5 atoms, 400 k-points): 23 s on 4 vCPUs (Intel Xeon).", "Together these used 3.4 vCPU-minutes."]}}